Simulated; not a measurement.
{"formula": "SrTe2", "space_group": "I4/mcm", "property": "electric field gradients and quadrupole couplings", "method": {"name": "r²SCAN+rVV10", "program": "dft", "known_error": "In our tests on 74 crystals, 83 quadrupole couplings of various elements lay typically 10% from the measured ones, and within 25% four times in five, though small ones can be far off."}, "notes": ["The gradients are for atoms at rest. Vzz is the tensor's principal value of largest size. A coupling is the size of eQVzz/h, for the isotope's tabulated quadrupole moment Q (Stone, IAEA, INDC(NDS)-0833, 2021).", "Spin–orbit coupling is left out, which can move the gradients at and beside Te. In our tests it moved some heavy elements' by next to nothing, and Bi's in Bi₂Se₃ by over half.", "The remaining notes are on the crystal's structure and ground state.", "Without spin–orbit coupling, a narrow gap in r²SCAN+rVV10 of a compound of Sb, Te, Hg or Tl can be too wide as well as too narrow."], "structure": {"cell": {"a": 7.025, "c": 8.377}, "sites": [["Sr", "4a", 0, 0, 0.25], ["Te", "8h", 0.1403, 0.6403, 0]], "relaxed_in": "r²SCAN+rVV10", "starting_structure": "a calculated one, made by putting other elements into a structure from the Materials Project or the Crystallography Open Database and relaxing it with the learned potential PET-OMat"}, "values": {"sites": {"Sr": {"Vzz_1e21_V_per_m2": 0.21, "asymmetry": 0.0, "Vzz_axis": "along c", "isotope": "87Sr", "quadrupole_coupling_size_MHz": 1.57, "highest_NQR_line_MHz": 0.261}, "Te": {"Vzz_1e21_V_per_m2": 75.8, "asymmetry": 0.1}}}, "ground_state": {"method": "r²SCAN+rVV10", "program": "dft", "energy_above_hull_meV_per_atom": 13, "magnetic_order": "none"}, "run_times": {"this_property": ["r²SCAN+rVV10 single point with electric field gradients (6 atoms, 192 k-points): 7 s on 4 vCPUs (AMD EPYC)."]}}